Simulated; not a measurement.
{"formula": "MgGa2O4", "space_group": "P4_122", "property": "point defect", "of": {"defect": "F on O's site", "site": ["O", "8d", 0.0106, 0.2579, 0.751]}, "method": {"name": "HSE06 supercell at one k-point, with the atoms held where r²SCAN left them after a search in PBEsol, and corrected for its size", "program": "VASP 6.6.1, with our DFT code for the band gap and the permittivities, and pydefect 0.10.1 for the correction"}, "notes": ["Charges from +1 to −1 were calculated, in a supercell of 112 atoms whose images lie 11.7 Å apart. There, at one mean-value k-point, away from Γ, VASP relaxed twelve defect structures with PBEsol, and then, with r²SCAN, the best at each charge that the defect held. A relaxation stops, often at its first step in the second functional, once it is predicted to gain under 4 meV more in the first or 8 meV in the second, and that gain is counted. One that runs out of steps may have up to 50 meV left. The size correction (after Kumagai and Oba) uses a static permittivity of 9.5 to 9.6 by axis. Of two sites it is on the one that is lowest at a charge of +1, by 0.20 eV in PBEsol. Its other charges were started only there, and on another site its levels may differ.", "Only the nearest neighbours are listed, so longer bonds may be left out.", "The remaining notes are on the crystal's structure and ground state.", "The gap in r²SCAN is typically 20 to 30% too narrow, by our tests."], "caution": "Some of these results are doubtful; see the notes after them.", "values": {"host_band_gap_eV": 4.76, "stable_charges": [1, 0], "further_charges_may_be_stable": true, "transition_levels": [{"charges": "+1/0", "above_valence_band_eV": 4.71, "below_conduction_band_eV": 0.04, "kind": "shallow donor"}]}, "structure": {"cell": {"a": 5.849, "c": 8.264}, "sites": [["Mg", "4a", 0, 0.2448, 0], ["Ga", "4b", 0.5, 0.2427, 0], ["Ga", "4c", 0.2533, 0.2533, 0.375], ["O", "8d", 0.0106, 0.2579, 0.751], ["O", "8d", 0.258, 0.4865, 0.9899]], "relaxed_in": "r²SCAN", "starting_structure": "a calculated one from the Open Quantum Materials Database"}, "ground_state": {"method": "r²SCAN", "program": "our DFT code", "energy_above_hull_meV_per_atom": 0, "magnetic_order": "none"}, "notes_on_the_results": {"notes": ["VASP then ran HSE06 on two of the defect's structures and on the perfect cell, with the atoms held. Those are the states that were stable in r²SCAN or might become so, and the hybrid hasn't tested any other charge. The valence-band top is the perfect cell's highest level, moved by r²SCAN's step from its k-point to the true top, and the gap of 4.8 eV is HSE06's by our DFT code.", "As the Fermi level rises through the gap, the defect's charge goes from +1 to 0. (+1/0) is shallow: no deeper state of its electron was found, and a hydrogen-like model with a calculated band mass of 0.3 free-electron masses binds it by roughly 0.045 eV. No negative state was found to be stable in the gap (but no starting structure put a second electron into the first one's distortion).", "Counting from the valence-band top, the study from r²SCAN's energies, in the same gap, has (+1/0) at 4.50 eV. That study's energy at a charge of 0 isn't plain r²SCAN's, whose self-interaction tends to spread a carrier. The trapped electron's energy is taken from its orbital, as calculated in the same structure without that carrier. Not all of that study's levels are settled.", "At a charge of +1, it has 2 Ga at 2.02 to 2.23 Å and 2 Mg at 2.12 to 2.16 Å, where O had 2 Ga at 1.86 to 1.96 Å and 2 Mg at 2.05 Å.", "At a charge of −1 the extra electrons spread widely from each of the search's usual starting structures that settled in PBEsol, whose conduction band lies too low. So four distorted starting structures were relaxed again at a k-point where that band lies 0.81 eV higher. The lowest structure that kept those electrons localised was relaxed in r²SCAN at the usual k-point, and kept them there too.", "A shallow level's depth isn't the hybrid's own, since the model takes its mass and permittivity from the study in r²SCAN. HSE06 often makes so wide a gap too narrow, by a few tenths of an eV or, in the widest, by over 2 eV, so levels may lie further from one edge or both than is given, and one just inside the true gap may be missed."], "on_the_method": {"known_error": "Twenty donors' levels were 0.13 eV from measured ones on average, but the eight deeper than 0.1 eV were 0.3 off and the worst 1.2."}}, "run_times": {"this_property": ["Our DFT code, r²SCAN single point (28 atoms, 36 k-points): 18 s on 4 vCPUs (AMD EPYC).", "Our DFT code, HSE06 single point (28 atoms, 32 k-points): 75 s on 16 vCPUs (AMD EPYC).", "Our DFT code, r²SCAN single point with band energies (28 atoms, 64 k-points, bands at 4 k-points): 19 s on 4 vCPUs (Intel Xeon).", "Our DFT code, r²SCAN DFPT Γ-point phonons, permittivity and Born charges with their ground state (28 atoms, 36 k-points, further k-points of its own for the field's response): 76 s on 16 vCPUs (AMD EPYC).", "pydefect, finite-size charge corrections, 16 runs: 2 to 3 s each on 4 vCPUs (AMD EPYC), summing to 46 s.", "Its runs, timed or not, include those on the perfect crystal, and the semilocal search for the defect's structures."]}}